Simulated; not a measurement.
{"formula": "MgZnSe2", "space_group": "Pna2_1", "property": "relaxed structure and formation energy", "method": {"name": "r²SCAN+rVV10", "program": "dft", "known_error": "On compounds with a large volume per atom in our tests, it missed measured formation enthalpies by 0.06 eV per atom and volumes by 1.7% on average. Its competing phases and elements may have used one too. Put on one zero, their energies agreed within 0.13 meV per atom in nine of ten, but about one magnetic run in fifty ended in another state."}, "notes": ["A learned potential took the relaxation's first steps, and DFT finished it. No distortion of lower symmetry was looked for, except any that an order of spins or orbitals brings, so the crystal may be unstable against one.", "The hull is built from a list of measured and predicted phases of these elements, in the same method. Most of those were relaxed by a learned potential and then loosely by DFT, which in a few left the potential's cell as it was.", "A label such as Se1 counts that element's sites, in the structure's order.", "The formation energy is relative to hcp Mg, hcp Zn and trigonal Se.", "Our list of phases has no other structure of this formula, so none was compared.", "The gap in r²SCAN+rVV10 is typically 20 to 30% too narrow, by our tests."], "structure": {"cell": {"a": 7.081, "b": 8.201, "c": 6.677}, "sites": [["Mg", "4a", 0.0867, 0.1235, 0], ["Zn", "4a", 0.0802, 0.6258, 0.0021], ["Se", "4a", 0.0743, 0.6182, 0.3691], ["Se", "4a", 0.0912, 0.1324, 0.3847]], "relaxed_in": "r²SCAN+rVV10", "before_relaxation": {"source": "a calculated one from the Alexandria database", "space_group": "Pna2_1", "cell": {"a": 7.184, "b": 8.315, "c": 6.773}, "sites": [["Mg", "4a", 0.087, 0.1235, 0], ["Zn", "4a", 0.0806, 0.6251, 0.0015], ["Se", "4a", 0.0748, 0.619, 0.3692], ["Se", "4a", 0.0903, 0.1319, 0.384]]}}, "values": {"formation_energy_eV_per_atom": -1.127, "energy_above_hull_meV_per_atom": 24, "cohesive_energy_eV_per_atom": 3.35, "band_gap_eV": 2.65, "gap_is_direct": true, "least_direct_gap_eV": 2.65, "density_g_per_cm3": 4.24, "volume_Å3_per_atom": 24.23, "magnetic_order": "none", "dimensions_of_bonding": 3, "is_polar": true, "nearest_neighbours_Å": {"Zn–Se": 2.45, "Mg–Se": 2.56}, "neighbours": {"Mg": "4 Se (2 at 2.56 and 2 at 2.57 Å) [MgSe₄ tetrahedron]", "Zn": "4 Se (3 at 2.45 and 1 at 2.46 Å) [ZnSe₄ tetrahedron]", "Se1": "2 Zn at 2.45 Å and 2 Mg at 2.56 Å", "Se2": "2 Zn at 2.45 and 2.46 Å and 2 Mg at 2.57 Å"}, "lowest_mixture_of_other_formulas": [{"formula": "MgSe", "space_group": "Fm-3m", "share_of_atoms": 0.5, "formation_energy_eV_per_atom": -1.473, "structure_is_from": "the Materials Project"}, {"formula": "ZnSe", "space_group": "F-43m", "share_of_atoms": 0.5, "formation_energy_eV_per_atom": -0.828, "structure_is_from": "the Materials Project"}], "energy_above_that_mixture_meV_per_atom": 24}, "notes_on_the_results": {"notes": ["Through its 4 Se, Mg shares corners with 4 Mg (Mg–Se–Mg 106 to 107°) and 8 Zn. Through its 4 Se, Zn shares corners with 8 Mg and 4 Zn (Zn–Se–Zn 113°).", "The relaxed crystal is itself among the listed phases, one from Alexandria.", "No moments survive from a start with parallel spins.", "The band gap is direct, at Γ."]}, "run_times": {"relaxation_and_ground_state": ["The learned potential PET-MAD, first guess at the structure, which DFT may not use (16 atoms): 17 s on 4 vCPUs (Intel Xeon).", "r²SCAN+rVV10 single point, 2 runs (16 atoms): 24 s (96 k-points) and 39 s (36 k-points, spin-polarised) on 4 vCPUs (AMD EPYC).", "r²SCAN+rVV10 relaxation (16 atoms, 36 k-points, 4 steps): 12 s on 16 vCPUs (AMD EPYC).", "r²SCAN+rVV10 single point with band energies (16 atoms, 36 k-points, bands at 72 k-points): 18 s on 16 vCPUs (AMD EPYC).", "r²SCAN+rVV10 single point with band energies (16 atoms, 36 k-points, bands at 5 k-points): 20 s on 4 vCPUs (AMD EPYC).", "Together these used 15 vCPU-minutes."]}}